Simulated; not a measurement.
{"formula": "Y4CoGa3", "space_group": "Pmm2", "property": "relaxed structure and formation energy", "method": {"name": "r²SCAN", "program": "dft", "known_error": "On magnetic metals in our tests, it missed measured formation enthalpies by 0.08 eV per atom and volumes by 2% on average. Its competing phases and elements may have used any of our builds. Put on one zero, their energies agreed within 0.13 meV per atom in nine of ten, but about one magnetic run in fifty ended in another state."}, "notes": ["A learned potential took the relaxation's first steps, and DFT finished it. No distortion of lower symmetry was looked for, except any that an order of spins or orbitals brings, so the crystal may be unstable against one.", "The hull is built from a list of measured and predicted phases of these elements, in the same method. Most of those were relaxed by a learned potential and then loosely by DFT, which in a few left the potential's cell as it was.", "In our tests the cohesive energies of 22 transition metals missed by 0.4 eV per atom on average, and a compound carries its elements' errors in proportion.", "The states at the Fermi level are averaged over about 0.1 eV.", "A label such as Y1 counts that element's sites, in the structure's order.", "The formation energy is relative to hcp Y (ferromagnetic in r²SCAN, unlike the real metal; the moments lower that metal by about 40 meV per Y atom), ferromagnetic fcc Co (lower in r²SCAN than its usual form) and α-Ga.", "Our list of phases has no other structure of this formula, so none was compared.", "r²SCAN puts the magnetic metals Cr, Fe and Co too low in energy beside many of their compounds, so one that has been made can seem unstable, most of all where that element is among its competing phases. In our tests, the formation energies of CoSb, Co₂P, Zr₂Co, HfCo₂, FeGe, FeSi and Cr₃Si lay about 0.1 to 0.2 eV per atom above measured ones, but those of Pt's alloys with Cr or Fe (CrPt₃, FePt, FePt₃ and Fe₃Pt) lay about as far below.", "r²SCAN can give a metal moments that are too large, or that the real one lacks, and can choose the wrong order."], "structure": {"cell": {"a": 4.121, "b": 4.157, "c": 10.808}, "sites": [["Y", "1a", 0, 0, 0], ["Y", "1b", 0, 0.5, 0.2944], ["Y", "1c", 0.5, 0, 0.5168], ["Y", "1d", 0.5, 0.5, 0.7908], ["Co", "1a", 0, 0, 0.7145], ["Ga", "1b", 0, 0.5, 0.5828], ["Ga", "1c", 0.5, 0, 0.2242], ["Ga", "1d", 0.5, 0.5, 0.0795]], "relaxed_in": "r²SCAN", "before_relaxation": {"source": "a calculated one from the Alexandria database", "space_group": "Pmm2", "cell": {"a": 3.955, "b": 4.266, "c": 10.866}, "sites": [["Y", "1a", 0, 0, 0], ["Y", "1b", 0, 0.5, 0.3104], ["Y", "1c", 0.5, 0, 0.5318], ["Y", "1d", 0.5, 0.5, 0.7988], ["Co", "1a", 0, 0, 0.7225], ["Ga", "1b", 0, 0.5, 0.594], ["Ga", "1c", 0.5, 0, 0.2349], ["Ga", "1d", 0.5, 0.5, 0.0852]]}}, "values": {"formation_energy_eV_per_atom": -0.544, "energy_above_hull_meV_per_atom": 69, "cohesive_energy_eV_per_atom": 4.26, "band_gap_eV": 0.0, "states_at_fermi_level_per_eV_per_atom": 0.64, "unenhanced_sommerfeld_coefficient_mJ_per_K2_per_mol_of_atoms": 1.51, "density_g_per_cm3": 5.59, "volume_Å3_per_atom": 23.14, "magnetic_order": "ferromagnetic", "kind_of_order_is_decided_in_this_method": true, "net_moment_μB_per_formula_unit": 1.02, "dimensions_of_bonding": 3, "is_polar": true, "nearest_neighbours_Å": {"Co–Ga": 2.52, "Ga–Ga": 2.6, "Y–Co": 2.97, "Y–Ga": 3.01}, "neighbours": {"Y1": "6 Ga (4 at 3.05 and 2 at 3.18 Å), 1 Co at 3.09 Å and 6 Y (4 at 3.70 and 2 at 3.80 Å)", "Y2": "7 Ga (4 at 3.02, 2 at 3.10 and 1 at 3.12 Å) and 6 Y (4 at 3.79 and 2 at 3.80 Å)", "Y3": "2 Co at 2.97 Å, 5 Ga (4 at 3.01 and 1 at 3.16 Å) and 6 Y (2 at 3.62 and 4 at 3.79 Å)", "Y4": "4 Co at 3.04 Å, 3 Ga (2 at 3.05 and 1 at 3.12 Å) and 6 Y (2 at 3.62 and 4 at 3.70 Å)", "Co": "2 Ga at 2.52 Å (111° apart) and 7 Y (2 at 2.97, 4 at 3.04 and 1 at 3.09 Å)", "Ga1": "2 Co at 2.52 Å (111° apart) and 7 Y (4 at 3.01, 2 at 3.05 and 1 at 3.12 Å)", "Ga2 and Ga3": "2 Ga at 2.60 Å (106° apart) and 7 Y at 3.02 to 3.18 Å"}, "lowest_mixture_of_other_formulas": [{"formula": "YGa", "space_group": "Cmcm", "share_of_atoms": 0.438, "formation_energy_eV_per_atom": -0.764, "structure_is_from": "the Materials Project"}, {"formula": "Y3Ga2", "space_group": "I4/mcm", "share_of_atoms": 0.391, "formation_energy_eV_per_atom": -0.653, "structure_is_from": "the Materials Project"}, {"formula": "Y3Co8", "space_group": "Im-3m", "share_of_atoms": 0.172, "formation_energy_eV_per_atom": -0.14, "structure_is_by_analogy": true}], "energy_above_that_mixture_meV_per_atom": 69}, "notes_on_the_results": {"notes": ["The relaxed crystal is itself among the listed phases, one from Alexandria."]}, "run_times": {"relaxation_and_ground_state": ["The learned potential PET-OMat, first guess at the structure, which DFT may not use (8 atoms): 14 s on 4 vCPUs (AMD EPYC).", "r²SCAN single point, 19 runs: from 11 s (8 atoms, 60 k-points, spin-polarised) to 3.8 min (32 atoms, 60 k-points, spin-polarised, light settings) on 4 vCPUs, summing to 24 min.", "r²SCAN relaxation (8 atoms, 200 k-points, spin-polarised, 11 steps): 1.7 min on 4 vCPUs (AMD EPYC 9R45).", "r²SCAN single point with band energies (8 atoms, 480 k-points, bands at 240 k-points, spin-polarised): 98 s on 4 vCPUs (Intel Xeon 6975P-C).", "Together these used 1.9 vCPU-hours."]}}